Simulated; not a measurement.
{"formula": "HfNiP", "space_group": "P6_3/mmc", "property": "orbital make-up of the electronic states", "method": {"name": "r²SCAN, with Löwdin's projections of the states", "program": "our DFT code", "known_error": "In our tests on 61 crystals, our DFT code and VASP agreed within 0.05 eV on a centre and 1 point on a share nine times in ten, but another choice of orbitals often changes a share by 10 to 60% of itself, and typically moves a centre by 0.1 eV, or by 0.3 for an early metal's d and 0.7 for a metal's p."}, "notes": ["Our DFT code projects the states on free atoms' orbitals, made orthogonal by Löwdin's method, and our own script averages over energy, so counts and shares are approximate.", "A shell's centre is the mean energy of the middle 80% of its filled states, over all its element's atoms, and its marks are the means around their 10% and 90% points. Its count includes its share of the bonds, so a formally empty shell has one too.", "Energies are from the Fermi level, and states are counted down to −12 eV, or −17 for Hf 5d and P 3p. A shell may have gaps between its marks, so its centre is a mean and needn't be a level. Weight in a distant band can pull a mark far out, and the centre too.", "Densities of states are of both spins, and are converged to about 5%, except beside narrow peaks and in dips. Those at the Fermi level are averaged over about 0.1 eV, so beside a steep edge they take in its tail.", "The rest of the states lies in shells that aren't named, such as most elements' outer s, or in no orbital, as between the atoms. Most metals' empty p shells aren't projected on, so their neighbours' counts and shares take in part of that weight.", "These states are calculated without spin–orbit coupling, which would split Hf 5d."], "structure": {"cell": {"a": 3.704, "c": 7.243}, "sites": [["Hf", "2a", 0, 0, 0], ["Ni", "2c", "1/3", "2/3", 0.25], ["P", "2d", "1/3", "2/3", 0.75]], "relaxed_in": "r²SCAN", "starting_structure": "a calculated one from the Open Quantum Materials Database"}, "values": {"filled_shells": {"Hf 5d": {"electrons_per_atom": 3.2, "centre_eV": -3.13, "lower_mark_eV": null, "upper_mark_eV": -0.5}, "Ni 3d": {"electrons_per_atom": 8.8, "centre_eV": -2.82, "lower_mark_eV": -5.0, "upper_mark_eV": -1.3}, "P 3p": {"electrons_per_atom": 3.8, "centre_eV": -5.06, "lower_mark_eV": -7.1, "upper_mark_eV": -1.6}}, "states_at_the_fermi_level_per_eV_per_atom": 0.5, "mean_states_per_eV_per_atom_in_ranges_from_the_fermi_level": {"−1.5 to 0 eV": 0.57, "−0.3 to 0 eV": 0.42, "0 to 0.3 eV": 0.48, "0 to 1.5 eV": 0.28}, "shares_at_the_fermi_level_percent": {"Hf 5d": 54, "Ni 3d": 33, "P 3p": 6, "the rest": 7}, "states_at_the_fermi_level_per_eV_per_atom_of_its_element": {"Hf 5d": 0.8, "Ni 3d": 0.49, "P 3p": 0.091}}, "ground_state": {"method": "r²SCAN", "program": "our DFT code", "energy_above_hull_meV_per_atom": 6, "magnetic_order": "none"}, "notes_on_the_results": {"notes": ["Part of Hf 5d lies far down, among the s bands, which pull its lower mark down to −8.6 eV, so that isn't given as a value.", "Within 1.5 eV of the Fermi level the density of states, per eV and atom and averaged over about 0.1 eV, is highest (1.03) at −1.35 eV. Within 1.5 eV of the Fermi level it is lowest (0.11) at +1.05 eV.", "The remaining notes are on the crystal's structure and ground state.", "The crystal lies 6 meV per atom above another structure of this formula, one from Alexandria in space group P-6m2."]}, "run_times": {"this_property": ["Our DFT code, r²SCAN single point with density of states (6 atoms, 605 k-points, 3,600-point k-mesh for the density of states): 38 s on 4 vCPUs (Intel Xeon)."]}}